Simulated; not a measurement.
{"formula": "Y2C3", "space_group": "I-43d", "property": "orbital make-up of the electronic states", "method": {"name": "r²SCAN, with Löwdin's projections of the states", "program": "our DFT code", "known_error": "In our tests on 61 crystals, our DFT code and VASP agreed within 0.05 eV on a centre and 1 point on a share nine times in ten, but another choice of orbitals often changes a share by 10 to 60% of itself, and typically moves a centre by 0.1 eV, or by 0.3 for an early metal's d and 0.7 for a metal's p."}, "notes": ["Our DFT code projects the states on free atoms' orbitals, made orthogonal by Löwdin's method, and our own script averages over energy, so counts and shares are approximate.", "A shell's centre is the mean energy of the middle 80% of its filled states, over all its element's atoms, and its marks are the means around their 10% and 90% points. Its count includes its share of the bonds, so a formally empty shell has one too.", "Energies are from the Fermi level, and states are counted down to −17 eV. A shell may have gaps between its marks, so its centre is a mean and needn't be a level. Weight in a distant band can pull a mark far out, and the centre too.", "Densities of states are of both spins, and are converged to about 5%, except beside narrow peaks and in dips. Those at the Fermi level are averaged over about 0.1 eV, so beside a steep edge they take in its tail.", "The rest of the states lies in shells that aren't named, such as most elements' outer s, or in no orbital, as between the atoms. Most metals' empty p shells aren't projected on, so their neighbours' counts and shares take in part of that weight.", "The d shell of Y is wide enough to take in part of the neighbours' states, so its weight in the filled states and at the Fermi level can be too high."], "structure": {"cell": {"a": 8.243}, "sites": [["Y", "16c", 0.0501, 0.0501, 0.0501], ["C", "24d", 0.2944, 0, 0.25]], "relaxed_in": "r²SCAN", "starting_structure": "a calculated one from the Materials Project"}, "values": {"filled_shells": {"Y 4d": {"electrons_per_atom": 2.0, "centre_eV": -3.35, "lower_mark_eV": -9.6, "upper_mark_eV": -0.4}, "C 2p": {"electrons_per_atom": 3.1, "centre_eV": -4.9, "lower_mark_eV": -9.9, "upper_mark_eV": -2.0}}, "states_at_the_fermi_level_per_eV_per_atom": 0.24, "mean_states_per_eV_per_atom_in_ranges_from_the_fermi_level": {"−1.5 to 0 eV": 0.4, "−0.3 to 0 eV": 0.35, "0 to 0.3 eV": 0.19, "0 to 1.5 eV": 0.4}, "shares_at_the_fermi_level_percent": {"Y 4d": 51, "C 2p": 41, "the rest": 8}, "states_at_the_fermi_level_per_eV_per_atom_of_its_element": {"Y 4d": 0.31, "C 2p": 0.16}}, "ground_state": {"method": "r²SCAN", "program": "our DFT code", "energy_above_hull_meV_per_atom": 70, "magnetic_order": "none"}, "notes_on_the_results": {"notes": ["Within 1.5 eV of the Fermi level the density of states, per eV and atom and averaged over about 0.1 eV, is highest (0.67) at −1.15 eV. It stays above half of that from −1.33 to −0.98 eV. Unaveraged, it is under 0.002, as in a gap or a very light band, from about −3.53 to −1.33 eV."]}, "run_times": {"this_property": ["Our DFT code, r²SCAN single point with density of states (20 atoms, 6×6×6 k-mesh, 11×11×11 k-mesh for the density of states): 69 s on 16 vCPUs (Intel Xeon)."]}}